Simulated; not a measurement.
{"formula": "Sc5Ru4In", "space_group": "P4/mmm", "property": "optical response and colour of a metal", "method": {"name": "r²SCAN", "program": "dft", "known_error": "In our tests on 21 metals, its reflectance near 633 nm missed the measured one by 4 percentage points in the median, but by 19 to 28 in copper, TiN and AuAl₂, and in an earlier test by 38 in VN."}, "notes": ["The spectrum is that of independent particles, without local fields or spin–orbit coupling. The free electrons' damping isn't calculated, but taken as 0.1 eV. The transitions between bands are smeared by 0.1 eV, and their lifetimes, which would smooth peaks and dips, are left out.", "A reflectance is a flat surface's at normal incidence, and the colour is that of its mirror reflection in daylight. They and ε are means over polarisations. The film is free-standing and has that mean ε, and the sunlight is AM1.5G. The sphere is far smaller than the wavelength, and a value for a range is a mean over photon energy. The dip is the lowest clear local minimum from 390 to 750 nm, and its place is only rough.", "The lowest plasmon is taken as the first energy at which ε₁ rises through zero with an ε₂ under 2, or under 5 if that zero is sharp. The strongest peak of energy loss can lie far higher. Over 8 eV ε₁ often grazes zero, so the plasmon can be many eV wide, and another zero could have counted. Its energy hasn't been tested against measurement."], "values": {"unscreened_plasma_energy_of_free_electrons_eV": 5.53, "least_unscreened_plasma_energy_over_polarisations_eV": 4.58, "polarisation_of_plasmon_and_onset": "across c", "lowest_plasmon_eV": 11.92, "interband_onset_eV": null, "reflectance_percent": {"450 nm": 42, "550 nm": 48, "633 nm": 44, "650 nm": 43}, "permittivity_at_633_nm": {"ε1": 5.3, "ε2": 13}, "dip_in_reflectance": {"wavelength_nm": 470, "reflectance_percent": 41}, "interband_ε2": {"0.5 eV": 50, "0.75 eV": 29, "1 eV": 10, "1.25 eV": 8.0, "1.5 eV": 13, "2 eV": 14, "3 eV": 15, "5 eV": 12}, "colour_CIELAB": {"L*": 74, "a*": -4, "b*": 5, "C*": 6}, "sunlight_absorbed_by_an_opaque_piece_percent": 43, "daylight_through_a_10_nm_film_percent": 28, "width_of_hyperbolic_range_eV": 0.0, "absorption_of_a_small_sphere_in_water_um2_per_um3": {"400 to 700 nm": 14, "700 to 1350 nm": 8.9}, "mean_interband_ε2_from_800_to_2500_nm": 20}, "structure": {"cell": {"a": 3.233, "c": 16.776}, "sites": [["Sc", "1a", 0, 0, 0], ["Sc", "2g", 0, 0, 0.1875], ["Sc", "2g", 0, 0, 0.3719], ["Ru", "2h", 0.5, 0.5, 0.0956], ["Ru", "2h", 0.5, 0.5, 0.2869], ["In", "1d", 0.5, 0.5, 0.5]], "relaxed_in": "r²SCAN", "starting_structure": "a calculated one from the Open Quantum Materials Database"}, "ground_state": {"method": "r²SCAN", "program": "dft", "energy_above_hull_meV_per_atom": 2, "magnetic_order": "none"}, "notes_on_the_results": {"notes": ["The free electrons' plasma energy is 5.53 eV (6.0 across c and 4.6 along c). The plasmon is given for light polarised across c, where the crystal conducts best. That polarisation's ε₁ first rises through zero at 1.54 eV, but with an ε₂ of 10 that is too damped to count as a plasmon. The lowest zero that is sharp, or has little loss, is the plasmon at 11.92 eV.", "Up to 8 eV, the mean ε₂ of the transitions between bands has local peaks of 17 at 2.2 eV and 20 at 3.7 eV. For light polarised across c, the ε₂ of the transitions between bands is already over 1 at 0.3 eV, the lowest energy that is looked at, so no onset is given. A clear window, in which it stays under 1 just above the plasmon, is looked for only where the plasmon lies under 5 eV.", "At 633 nm, by axis, ε is 8.2 + 13i across c and −0.40 + 14i along c. Depending on the polarisation, it reflects 41% across c and 49% along c, a contrast of 8 points.", "Between 0.5 and 5 eV, a small sphere of it in water absorbs with its most prominent peak at 1.39 eV, where its cross-section for each volume is 14 μm² per μm³ and ε is −4.2 + 8.8i for the polarisation that absorbs most. By 5 eV that cross-section has risen further, to 42. The sphere's plasmon needs ε₁ near −3.5 and a small ε₂.", "From 1.54 eV to 2.01 eV, ε₁ is negative for one polarisation and positive for another, and that is the widest of several such stretches. But to count as hyperbolic it has to be larger in size than ε₂ in both, and no such range is 0.05 eV wide. Within that stretch it comes nearest at 1.70 eV, where ε is 2.9 + 11i across c and −4.1 + 16i along c."]}, "run_times": {"this_property": ["r²SCAN single point with independent-particle optics (10 atoms, 507 k-points, 97 empty bands, k·p interpolation between the k-points): 31 min on 4 vCPUs (AMD EPYC)."]}}